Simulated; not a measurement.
{"material": "VPt₃ on AlGaAs₂(110)", "family": "metallic compounds on III–V and II–VI semiconductors", "design": {"semiconductor": "AlGaAs2", "face": "(110)", "contact": "VPt3"}, "name": "VPt₃ on AlGaAs₂(110)", "semiconductor": "AlGaAs2", "semiconductor_face": "(110)", "contact": "VPt3", "contact_structure": "relaxed from COD 2311011", "contact_space_group": "I4/mmm", "spin": "none, so any magnetic order is left out", "terminating_element": null, "segregated_element": null, "method": "Periodic cells of alternating semiconductor and contact, each with two interfaces and its own orientation of the contact, which takes the strain. The learned potential PET-MAD chose each cell's endings and arrangement. Our DFT code then relaxed all but the semiconductor's middle in r²SCAN (PAW, 480 eV). A barrier joins r²SCAN's Fermi level to the bulk's HSE06 band edges through the electrostatic potential in that middle, with spin–orbit coupling in the valence edge. It and the interface energy are means of the cell's two interfaces. The interface energy is against the bulk semiconductor and the strained contact, whose strain energy is the learned potential's, at the chemical potentials given, which are in the middle of any range that is left free, and against the pure element for any added atoms. That with no reservoir has each cell at the potentials that favour it least, of those that the two crystals allow with the difference between the two mixed elements held as given. A relaxation has settled once its forces are under 0.12 eV/Å and the next step promises under 0.03 eV, or once they are under 0.35 eV/Å and two steps have gained under 0.03 eV.", "check_against_measurements": {"summary": "This method failed its comparison with measurements on such contacts. Against 47 published barriers of cleanly laid contacts on III–V crystals, nearly all pure metals and two on an antimony-covered face, it was 0.30 eV off (root mean square), and 0.19 eV too low on average. The difference between two contacts on one crystal was 0.22 eV off, which is worse than the 0.17 eV of predicting none, though the difference between two semiconductors under one metal did beat that. These compounds, the ordered alloys and interface energies are unchecked. So these values are this method's, and aren't known to be a real contact's.", "properties": {}}, "notes": ["arsenic's chemical potential is against its layers as r²SCAN relaxed them, which lie much further apart than in grey arsenic", "every interface is clean and at 0 K; the search lets the outer 3 to 4 Å of each crystal mix, which for a reactive metal can take up most or all of the contact, as that may be only 11 Å thick", "the search is short and can miss the lowest arrangement, and the barriers have no image lowering or band bending", "the k-mesh is shifted to leave out the zone's centre, so states at a band's very edge aren't sampled; a negative barrier means that the Fermi level lies in the band, and its size is rough", "VASP supplied the band edges' small steps from the k-mesh to the true extrema, and the spin–orbit shift", "the two mixed elements' chemical potentials differ as the energies of formation of AlAs and GaAs do, or as nearly as the contact allows", "AlGaAs₂ is an ordered crystal, which stands for the alloy with equal parts", "a parent compound's calculated gap is 0.2 to 0.4 eV too narrow, so this crystal's is probably narrower than the real alloy's"], "caution": "Some of these results are doubtful; see the notes after them.", "electron_barrier_eV": 0.72, "hole_barrier_eV": 1.01, "hse06_band_gap_eV": 1.74, "interface_energy_J_per_m2": 0.47, "interface_energy_with_no_reservoir_J_per_m2": 0.83, "values_are": "means over the cells", "cells_without_a_result": 0, "barrier_standard_error_eV": 0.07, "barrier_standard_error_is": "from the 0.14 eV by which such a contact's cells usually scatter", "chemical_potentials_against_the_elements_eV": {"Al": -0.79, "Ga": -0.45, "As": -0.45, "V": -0.98, "Pt": -0.33}, "cells": [{"contact_face": "(001)", "contact_strains_percent": [3.9, -2.3], "area_angstrom2": 91.0, "formula": "Al30As52Ga24Pt66V18", "electron_barrier_eV": 0.85, "hole_barrier_eV": 0.89, "interface_energy_J_per_m2": 0.48, "rough_electron_barriers_at_the_semiconductors_upper_and_lower_faces_from_the_field_in_its_middle_eV": [0.92, 0.79], "k_mesh": [4, 2, 1], "largest_force_eV_per_angstrom": 0.048, "relaxation_settled": true, "thickest_mixed_layer_angstrom": 2.0, "contact_atoms": 84, "contact_atoms_over_3.6_angstrom_from_the_semiconductors": 46, "structure_from_the_learned_potential": {"lattice_angstrom": [[8.029, 0.0, 0.0], [0.0, 11.333, 0.0], [0.356, -2.027, 39.752]], "species": ["V", "V", "V", "V", "Pt", "V", "Pt", "Pt", "Pt", "V", "Pt", "Pt", "Pt", "Pt", "Pt", "Pt", "Pt", "Pt", "Al", "Pt", "Pt", "Al", "Al", "Pt", "Al", "Pt", "As", "Pt", "As", "Pt", "As", "As", "As", "Ga", "As", "As", "Ga", "As", "Ga", "Ga", "Al", "Al", "Al", "Al", "As", "As", "As", "As", "Ga", "As", "Ga", "As", "Ga", "As", "Ga", "As", "Al", "Al", "Al", "Al", "As", "As", "As", "As", "Ga", "As", "Ga", "As", "Ga", "As", "Ga", "As", "Al", "Al", "Al", "Al", "As", "As", "As", "As", "Ga", "As", "Ga", "As", "Ga", "As", "Ga", "As", "Al", "Al", "Al", "Al", "As", "As", "As", "As", "Ga", "As", "Ga", "As", "Ga", "As", "Ga", "As", "As", "As", "As", "As", "Al", "Al", "Al", "Al", "Ga", "Ga", "Ga", "Ga", "As", "As", "As", "As", "As", "As", "As", "As", "Al", "Al", "Al", "Al", "Al", "Al", "Pt", "Pt", "Pt", "Pt", "Pt", "Pt", "Pt", "Pt", "Pt", "Pt", "Pt", "Pt", "V", "V", "V", "V", "Pt", "Pt", "V", "V", "Pt", "Pt", "Pt", "Pt", "Pt", "Pt", "Pt", "Pt", "Pt", "Pt", "Pt", "Pt", "Pt", "Pt", "Pt", "Pt", "V", "V", "V", "V", "V", "V", "Pt", "Pt", "Pt", "Pt", "Pt", "Pt", "Pt", "Pt", "Pt", "Pt", "Pt", "Pt", "Pt", "Pt", "Pt", "Pt", "Pt", "Pt"], "cartesian_positions_angstrom": [[4.104, 1.601, -16.026], [0.158, 1.578, -15.97], [0.045, 5.331, -15.833], [4.238, 5.32, -15.801], [2.084, 7.182, -15.702], [4.141, 9.144, -15.743], [6.121, 11.18, -15.735], [6.158, 3.405, -15.735], [2.133, 3.596, -15.741], [0.142, 9.164, -15.725], [6.217, 7.226, -15.643], [2.122, 11.114, -15.683], [4.13, 3.188, -13.972], [4.112, 7.071, -13.91], [0.146, 3.258, -13.951], [0.07, 11.305, -13.84], [2.142, 9.145, -13.814], [6.099, 9.26, -13.827], [6.15, 1.617, -13.847], [4.099, 11.391, -13.816], [0.146, 7.138, -13.76], [2.12, 5.402, -13.784], [2.088, 1.574, -13.716], [6.133, 5.168, -13.464], [6.134, 7.309, -12.306], [2.166, 3.522, -12.042], [4.254, 9.533, -12.037], [2.01, 11.026, -11.807], [0.938, 8.443, -11.746], [6.029, 11.463, -11.764], [4.605, 4.017, -11.679], [7.783, 4.034, -11.623], [6.174, 2.296, -10.596], [7.979, 10.717, -10.503], [2.282, 1.687, -10.31], [2.004, 7.026, -9.995], [4.118, 11.39, -10.108], [6.035, 7.089, -9.895], [4.07, 5.651, -9.888], [8.009, 5.661, -9.765], [1.985, 2.704, -8.076], [6.003, 2.828, -8.073], [2.014, 8.532, -8.027], [6.037, 8.588, -7.981], [0.02, 9.957, -8.106], [4.022, 9.974, -8.064], [3.959, 4.177, -7.963], [8.044, 4.141, -7.91], [8.029, 0.0, -6.022], [6.022, 7.089, -6.022], [8.029, 5.667, -6.022], [6.022, 1.422, -6.022], [4.015, 0.0, -6.022], [2.007, 7.089, -6.022], [4.015, 5.667, -6.022], [2.007, 1.422, -6.022], [6.022, 8.5, -4.015], [6.022, 2.833, -4.015], [2.007, 8.5, -4.015], [2.007, 2.833, -4.015], [8.029, 9.911, -4.015], [8.029, 4.245, -4.015], [4.015, 9.911, -4.015], [4.015, 4.245, -4.015], [8.029, 0.0, -2.007], [6.022, 7.089, -2.007], [8.029, 5.667, -2.007], [6.022, 1.422, -2.007], [4.015, 0.0, -2.007], [2.007, 7.089, -2.007], [4.015, 5.667, -2.007], [2.007, 1.422, -2.007], [6.022, 8.5, 0.0], [6.022, 2.833, 0.0], [2.007, 8.5, 0.0], [2.007, 2.833, 0.0], [8.029, 9.911, 0.0], [8.029, 4.245, 0.0], [4.015, 9.911, 0.0], [4.015, 4.245, 0.0], [8.029, 0.0, 2.007], [6.022, 7.089, 2.007], [8.029, 5.667, 2.007], [6.022, 1.422, 2.007], [4.015, 0.0, 2.007], [2.007, 7.089, 2.007], [4.015, 5.667, 2.007], [2.007, 1.422, 2.007], [6.022, 8.5, 4.015], [6.022, 2.833, 4.015], [2.007, 8.5, 4.015], [2.007, 2.833, 4.015], [8.029, 9.911, 4.015], [8.029, 4.245, 4.015], [4.015, 9.911, 4.015], [4.015, 4.245, 4.015], [8.029, 0.0, 6.022], [6.022, 7.089, 6.022], [8.029, 5.667, 6.022], [6.022, 1.422, 6.022], [4.015, 0.0, 6.022], [2.007, 7.089, 6.022], [4.015, 5.667, 6.022], [2.007, 1.422, 6.022], [8.002, 4.216, 8.005], [3.988, 4.216, 8.004], [0.022, 9.9, 8.006], [4.036, 9.9, 8.006], [2.018, 8.519, 8.004], [6.033, 8.519, 8.004], [6.012, 2.808, 8.088], [1.998, 2.808, 8.088], [3.888, 5.725, 9.913], [7.903, 5.726, 9.913], [0.102, 11.323, 9.984], [4.116, 11.323, 9.984], [5.87, 7.133, 10.019], [1.855, 7.134, 10.019], [6.128, 1.384, 10.153], [2.113, 1.384, 10.152], [0.315, 4.071, 11.702], [4.329, 4.07, 11.702], [7.71, 9.906, 11.993], [3.695, 9.906, 11.993], [5.835, 8.396, 12.163], [1.82, 8.396, 12.163], [2.374, 5.276, 12.616], [6.388, 5.275, 12.618], [6.479, 1.604, 12.617], [2.464, 1.604, 12.617], [6.592, 10.917, 14.058], [2.577, 10.917, 14.058], [2.456, 7.144, 14.179], [6.47, 7.144, 14.179], [4.451, 5.235, 14.229], [0.437, 5.234, 14.227], [4.512, 1.474, 14.238], [0.497, 1.474, 14.238], [0.51, 9.015, 14.266], [4.525, 9.016, 14.266], [2.471, 3.35, 14.364], [6.486, 3.35, 14.366], [0.494, 7.13, 16.16], [4.514, 10.888, 16.168], [4.508, 7.131, 16.16], [0.496, 10.889, 16.166], [2.491, 9.036, 16.132], [6.505, 9.036, 16.133], [4.514, 3.342, 16.185], [0.503, 3.344, 16.185], [6.503, 1.342, 16.163], [2.489, 1.343, 16.162], [2.474, 5.295, 16.183], [6.492, 5.295, 16.182], [0.481, 1.452, 18.091], [0.476, 9.0, 18.067], [0.481, 5.229, 18.093], [4.495, 1.453, 18.094], [4.492, 8.998, 18.072], [4.493, 5.23, 18.086], [2.489, 3.33, 18.132], [2.487, 10.878, 18.17], [2.488, 7.132, 18.174], [6.503, 3.331, 18.128], [6.499, 10.878, 18.175], [6.501, 7.128, 18.172], [6.504, 5.24, 20.074], [6.508, 1.467, 20.038], [6.508, 8.98, 20.075], [2.491, 5.237, 20.084], [2.493, 1.466, 20.042], [2.489, 8.987, 20.065], [0.462, 3.36, 20.071], [0.488, 10.876, 20.057], [0.478, 7.109, 20.079], [4.51, 3.378, 20.071], [4.482, 10.875, 20.061], [4.498, 7.094, 20.085], [6.503, 3.356, 22.034], [6.505, 10.897, 21.93], [6.507, 7.105, 22.049], [2.492, 3.365, 21.96], [2.484, 10.899, 21.978], [2.493, 7.107, 22.035], [0.483, 5.239, 22.094], [0.479, 1.462, 22.028], [0.486, 8.969, 22.062], [4.508, 5.238, 22.139], [4.5, 1.474, 22.014], [4.491, 8.963, 22.059]]}, "structure_relaxed_in_r2scan": {"lattice_angstrom": [[8.029, 0.0, 0.0], [0.0, 11.333, 0.0], [0.365, -2.07, 39.689]], "species": ["V", "V", "V", "V", "Pt", "V", "Pt", "Pt", "Pt", "V", "Pt", "Pt", "Pt", "Pt", "Pt", "Pt", "Pt", "Pt", "Al", "Pt", "Pt", "Al", "Al", "Pt", "Al", "Pt", "As", "Pt", "As", "Pt", "As", "As", "As", "Ga", "As", "As", "Ga", "As", "Ga", "Ga", "Al", "Al", "Al", "Al", "As", "As", "As", "As", "Ga", "As", "Ga", "As", "Ga", "As", "Ga", "As", "Al", "Al", "Al", "Al", "As", "As", "As", "As", "Ga", "As", "Ga", "As", "Ga", "As", "Ga", "As", "Al", "Al", "Al", "Al", "As", "As", "As", "As", "Ga", "As", "Ga", "As", "Ga", "As", "Ga", "As", "Al", "Al", "Al", "Al", "As", "As", "As", "As", "Ga", "As", "Ga", "As", "Ga", "As", "Ga", "As", "As", "As", "As", "As", "Al", "Al", "Al", "Al", "Ga", "Ga", "Ga", "Ga", "As", "As", "As", "As", "As", "As", "As", "As", "Al", "Al", "Al", "Al", "Al", "Al", "Pt", "Pt", "Pt", "Pt", "Pt", "Pt", "Pt", "Pt", "Pt", "Pt", "Pt", "Pt", "V", "V", "V", "V", "Pt", "Pt", "V", "V", "Pt", "Pt", "Pt", "Pt", "Pt", "Pt", "Pt", "Pt", "Pt", "Pt", "Pt", "Pt", "Pt", "Pt", "Pt", "Pt", "V", "V", "V", "V", "V", "V", "Pt", "Pt", "Pt", "Pt", "Pt", "Pt", "Pt", "Pt", "Pt", "Pt", "Pt", "Pt", "Pt", "Pt", "Pt", "Pt", "Pt", "Pt"], "cartesian_positions_angstrom": [[4.11, 1.621, -16.017], [0.142, 1.618, -15.937], [0.033, 5.378, -15.84], [4.24, 5.353, -15.771], [2.053, 7.228, -15.679], [4.127, 9.177, -15.723], [6.13, 11.176, -15.734], [6.19, 3.393, -15.716], [2.121, 3.601, -15.718], [0.132, 9.172, -15.708], [6.181, 7.3, -15.637], [2.107, 11.103, -15.688], [4.144, 3.224, -13.953], [4.047, 7.084, -13.855], [0.169, 3.486, -13.872], [0.081, 11.298, -13.851], [2.152, 9.183, -13.756], [6.072, 9.288, -13.791], [6.182, 1.636, -13.849], [4.109, 11.412, -13.864], [0.124, 7.13, -13.732], [2.118, 5.382, -13.792], [2.07, 1.6, -13.806], [6.053, 5.259, -13.674], [6.1, 7.315, -12.33], [2.202, 3.341, -11.98], [4.174, 9.534, -12.024], [2.026, 11.188, -11.82], [0.897, 8.422, -11.738], [6.043, 11.431, -11.82], [4.636, 3.966, -11.667], [7.89, 3.843, -11.492], [6.168, 2.223, -10.582], [7.991, 10.601, -10.608], [2.392, 1.658, -10.193], [2.001, 7.01, -10.015], [4.182, 11.326, -10.12], [6.024, 7.074, -9.916], [4.07, 5.634, -9.927], [7.997, 5.645, -9.818], [1.975, 2.761, -8.034], [5.989, 2.829, -8.068], [2.002, 8.523, -8.039], [6.065, 8.582, -7.991], [0.032, 9.99, -8.129], [4.031, 9.952, -8.056], [3.961, 4.202, -7.964], [8.02, 4.167, -7.914], [8.029, 0.0, -6.022], [6.022, 7.089, -6.022], [8.029, 5.667, -6.022], [6.022, 1.422, -6.022], [4.015, 0.0, -6.022], [2.007, 7.089, -6.022], [4.015, 5.667, -6.022], [2.007, 1.422, -6.022], [6.022, 8.5, -4.015], [6.022, 2.833, -4.015], [2.007, 8.5, -4.015], [2.007, 2.833, -4.015], [8.029, 9.911, -4.015], [8.029, 4.245, -4.015], [4.015, 9.911, -4.015], [4.015, 4.245, -4.015], [8.029, 0.0, -2.007], [6.022, 7.089, -2.007], [8.029, 5.667, -2.007], [6.022, 1.422, -2.007], [4.015, 0.0, -2.007], [2.007, 7.089, -2.007], [4.015, 5.667, -2.007], [2.007, 1.422, -2.007], [6.022, 8.5, 0.0], [6.022, 2.833, 0.0], [2.007, 8.5, 0.0], [2.007, 2.833, 0.0], [8.029, 9.911, 0.0], [8.029, 4.245, 0.0], [4.015, 9.911, 0.0], [4.015, 4.245, 0.0], [8.029, 0.0, 2.007], [6.022, 7.089, 2.007], [8.029, 5.667, 2.007], [6.022, 1.422, 2.007], [4.015, 0.0, 2.007], [2.007, 7.089, 2.007], [4.015, 5.667, 2.007], [2.007, 1.422, 2.007], [6.022, 8.5, 4.015], [6.022, 2.833, 4.015], [2.007, 8.5, 4.015], [2.007, 2.833, 4.015], [8.029, 9.911, 4.015], [8.029, 4.245, 4.015], [4.015, 9.911, 4.015], [4.015, 4.245, 4.015], [8.029, 0.0, 6.022], [6.022, 7.089, 6.022], [8.029, 5.667, 6.022], [6.022, 1.422, 6.022], [4.015, 0.0, 6.022], [2.007, 7.089, 6.022], [4.015, 5.667, 6.022], [2.007, 1.422, 6.022], [8.009, 4.234, 8.018], [3.994, 4.234, 8.017], [0.019, 9.92, 8.006], [4.034, 9.921, 8.006], [2.018, 8.538, 7.995], [6.032, 8.538, 7.994], [6.017, 2.821, 8.093], [2.001, 2.821, 8.093], [3.909, 5.761, 9.936], [7.923, 5.762, 9.937], [0.104, 11.324, 10.008], [4.119, 11.325, 10.007], [5.887, 7.168, 10.001], [1.873, 7.168, 10.002], [6.126, 1.4, 10.149], [2.111, 1.4, 10.148], [0.35, 4.066, 11.698], [4.365, 4.065, 11.696], [7.713, 9.88, 11.973], [3.699, 9.882, 11.974], [5.83, 8.401, 12.161], [1.817, 8.402, 12.162], [2.388, 5.242, 12.621], [6.4, 5.24, 12.623], [6.478, 1.586, 12.624], [2.463, 1.585, 12.623], [6.582, 10.896, 14.06], [2.565, 10.898, 14.062], [2.478, 7.124, 14.162], [6.491, 7.125, 14.161], [4.461, 5.188, 14.216], [0.447, 5.187, 14.211], [4.506, 1.447, 14.216], [0.49, 1.449, 14.217], [0.515, 8.991, 14.287], [4.531, 8.994, 14.288], [2.47, 3.325, 14.353], [6.485, 3.325, 14.357], [0.497, 7.119, 16.144], [4.516, 10.866, 16.153], [4.507, 7.12, 16.145], [0.503, 10.866, 16.147], [2.493, 9.012, 16.153], [6.502, 9.01, 16.157], [4.499, 3.31, 16.183], [0.489, 3.315, 16.184], [6.509, 1.318, 16.148], [2.501, 1.323, 16.149], [2.46, 5.288, 16.18], [6.485, 5.291, 16.18], [0.485, 1.436, 18.061], [0.475, 8.984, 18.043], [0.472, 5.209, 18.065], [4.499, 1.442, 18.075], [4.493, 8.98, 18.058], [4.483, 5.207, 18.046], [2.488, 3.307, 18.116], [2.488, 10.864, 18.166], [2.489, 7.12, 18.171], [6.502, 3.311, 18.104], [6.493, 10.868, 18.173], [6.5, 7.111, 18.18], [6.504, 5.211, 20.035], [6.499, 1.456, 20.013], [6.501, 8.968, 20.045], [2.475, 5.218, 20.043], [2.489, 1.445, 20.024], [2.484, 8.976, 20.042], [0.454, 3.346, 20.044], [0.487, 10.856, 20.039], [0.487, 7.094, 20.046], [4.516, 3.375, 20.051], [4.481, 10.86, 20.05], [4.496, 7.057, 20.051], [6.502, 3.336, 22.024], [6.507, 10.876, 21.912], [6.511, 7.087, 22.003], [2.483, 3.351, 21.932], [2.482, 10.885, 21.965], [2.491, 7.085, 21.993], [0.48, 5.228, 22.061], [0.488, 1.449, 21.995], [0.488, 8.958, 22.046], [4.497, 5.219, 22.129], [4.493, 1.47, 22.001], [4.491, 8.938, 22.034]]}}, {"contact_face": "(100)", "contact_strains_percent": [2.5, -2.3], "area_angstrom2": 91.0, "formula": "Al30As52Ga24Pt61V19", "electron_barrier_eV": 0.64, "hole_barrier_eV": 1.1, "interface_energy_J_per_m2": 0.58, "k_mesh": [4, 2, 1], "largest_force_eV_per_angstrom": 0.118, "relaxation_settled": true, "thickest_mixed_layer_angstrom": 0.7, "contact_atoms": 80, "contact_atoms_over_3.6_angstrom_from_the_semiconductors": 42, "structure_from_the_learned_potential": {"lattice_angstrom": [[8.029, 0.0, 0.0], [0.0, 11.333, 0.0], [3.155, 5.665, 39.53]], "species": ["V", "Pt", "Pt", "Pt", "Pt", "Pt", "Pt", "V", "V", "Pt", "Pt", "Pt", "Al", "V", "V", "Pt", "Pt", "Pt", "Pt", "Pt", "Pt", "Pt", "Pt", "Al", "Al", "As", "As", "As", "Al", "Al", "As", "As", "As", "As", "As", "Ga", "Ga", "Ga", "Ga", "Al", "Al", "Al", "Al", "As", "As", "As", "As", "Ga", "As", "Ga", "As", "Ga", "As", "Ga", "As", "Al", "Al", "Al", "Al", "As", "As", "As", "As", "Ga", "As", "Ga", "As", "Ga", "As", "Ga", "As", "Al", "Al", "Al", "Al", "As", "As", "As", "As", "Ga", "As", "Ga", "As", "Ga", "As", "Ga", "As", "Al", "Al", "Al", "Al", "As", "As", "As", "As", "Ga", "As", "Ga", "As", "Ga", "As", "Ga", "As", "As", "As", "As", "As", "Al", "Al", "Al", "Al", "Ga", "Ga", "Ga", "Ga", "As", "As", "As", "As", "As", "Al", "As", "As", "As", "Al", "Al", "Al", "Pt", "Pt", "Pt", "Pt", "Pt", "Pt", "Pt", "Pt", "V", "Al", "V", "Pt", "Pt", "Pt", "V", "V", "Pt", "Pt", "Pt", "Pt", "Pt", "Pt", "V", "V", "V", "V", "Pt", "Pt", "Pt", "Pt", "Pt", "Pt", "Pt", "Pt", "Pt", "V", "V", "V", "Pt", "Pt", "Pt", "Pt", "Pt", "Pt", "Pt", "Pt", "Pt", "V", "V", "V", "Pt", "Pt", "Pt", "Pt", "Pt", "Pt", "Pt", "Pt", "Pt"], "cartesian_positions_angstrom": [[2.57, 10.241, -16.165], [6.596, 10.203, -16.021], [6.48, 2.805, -15.892], [6.528, 6.494, -15.878], [4.486, 8.431, -15.912], [4.446, 0.769, -15.906], [4.359, 4.587, -15.796], [2.512, 6.528, -15.848], [2.468, 2.664, -15.846], [0.561, 0.795, -15.833], [0.571, 4.59, -15.77], [0.629, 8.386, -15.841], [6.34, 0.782, -14.24], [0.39, 10.203, -14.129], [6.449, 4.671, -14.035], [4.558, 6.581, -13.924], [2.607, 8.697, -13.94], [2.497, 0.315, -13.924], [4.489, 2.583, -13.815], [0.376, 6.549, -13.793], [0.168, 2.518, -13.722], [2.396, 4.493, -13.699], [5.611, 9.717, -13.578], [6.414, 7.548, -12.651], [2.323, 2.255, -12.471], [4.444, 4.739, -12.313], [3.611, 10.229, -12.29], [0.27, 4.628, -12.235], [6.286, 2.584, -12.162], [1.233, 8.074, -12.086], [7.521, 9.949, -11.906], [6.118, 7.071, -10.146], [1.968, 1.502, -10.114], [5.935, 1.472, -10.021], [2.03, 7.077, -9.996], [3.886, 11.322, -10.037], [4.101, 5.704, -9.997], [7.949, 11.432, -9.966], [0.06, 5.63, -9.872], [6.062, 8.473, -8.085], [2.014, 2.81, -8.034], [2.022, 8.515, -8.012], [5.979, 2.839, -7.997], [4.044, 9.892, -8.055], [3.992, 4.245, -8.038], [0.013, 9.923, -8.036], [8.022, 4.164, -7.968], [8.029, 0.0, -6.022], [6.022, 7.089, -6.022], [8.029, 5.667, -6.022], [6.022, 1.422, -6.022], [4.015, 0.0, -6.022], [2.007, 7.089, -6.022], [4.015, 5.667, -6.022], [2.007, 1.422, -6.022], [6.022, 8.5, -4.015], [6.022, 2.833, -4.015], [2.007, 8.5, -4.015], [2.007, 2.833, -4.015], [8.029, 9.911, -4.015], [8.029, 4.245, -4.015], [4.015, 9.911, -4.015], [4.015, 4.245, -4.015], [8.029, 0.0, -2.007], [6.022, 7.089, -2.007], [8.029, 5.667, -2.007], [6.022, 1.422, -2.007], [4.015, 0.0, -2.007], [2.007, 7.089, -2.007], [4.015, 5.667, -2.007], [2.007, 1.422, -2.007], [6.022, 8.5, 0.0], [6.022, 2.833, 0.0], [2.007, 8.5, 0.0], [2.007, 2.833, 0.0], [8.029, 9.911, 0.0], [8.029, 4.245, 0.0], [4.015, 9.911, 0.0], [4.015, 4.245, 0.0], [8.029, 0.0, 2.007], [6.022, 7.089, 2.007], [8.029, 5.667, 2.007], [6.022, 1.422, 2.007], [4.015, 0.0, 2.007], [2.007, 7.089, 2.007], [4.015, 5.667, 2.007], [2.007, 1.422, 2.007], [6.022, 8.5, 4.015], [6.022, 2.833, 4.015], [2.007, 8.5, 4.015], [2.007, 2.833, 4.015], [8.029, 9.911, 4.015], [8.029, 4.245, 4.015], [4.015, 9.911, 4.015], [4.015, 4.245, 4.015], [8.029, 0.0, 6.022], [6.022, 7.089, 6.022], [8.029, 5.667, 6.022], [6.022, 1.422, 6.022], [4.015, 0.0, 6.022], [2.007, 7.089, 6.022], [4.015, 5.667, 6.022], [2.007, 1.422, 6.022], [8.033, 9.872, 7.979], [4.024, 9.886, 7.985], [3.992, 4.226, 8.045], [8.011, 4.235, 8.083], [2.032, 8.547, 7.935], [6.04, 8.488, 8.028], [5.987, 2.824, 8.059], [1.97, 2.811, 8.077], [7.94, 11.332, 9.896], [3.811, 11.323, 9.923], [4.196, 5.7, 9.979], [0.192, 5.765, 9.987], [2.174, 7.192, 9.919], [5.882, 1.31, 10.021], [6.154, 7.17, 10.099], [1.859, 1.473, 10.158], [4.726, 4.586, 12.173], [1.777, 7.888, 12.206], [7.946, 10.357, 12.249], [3.551, 10.326, 12.268], [1.088, 4.997, 12.292], [5.774, 1.223, 12.446], [5.799, 7.919, 12.45], [1.711, 1.997, 12.701], [2.908, 3.962, 13.605], [5.728, 10.218, 13.552], [7.89, 8.291, 13.757], [3.634, 8.232, 13.788], [7.823, 0.952, 13.824], [3.652, 0.932, 13.843], [5.55, 6.004, 13.942], [5.62, 3.095, 13.95], [1.702, 10.329, 14.027], [7.662, 4.49, 14.188], [1.704, 6.365, 14.236], [7.61, 6.475, 15.8], [3.806, 10.258, 15.757], [7.547, 10.274, 15.763], [5.666, 0.876, 15.841], [5.682, 8.331, 15.836], [7.563, 2.7, 15.917], [1.665, 8.458, 15.837], [3.656, 6.437, 15.897], [1.661, 0.81, 15.862], [1.6, 4.528, 15.961], [3.705, 2.728, 15.945], [5.594, 4.594, 16.193], [1.639, 2.662, 17.845], [1.639, 6.486, 17.815], [1.655, 10.309, 17.748], [5.652, 2.626, 17.893], [5.671, 6.564, 17.844], [5.669, 10.246, 17.77], [3.639, 0.777, 17.804], [3.639, 4.6, 17.874], [3.633, 8.399, 17.79], [7.697, 0.768, 17.813], [7.642, 4.608, 17.85], [7.711, 8.4, 17.78], [5.661, 4.603, 19.748], [5.655, 8.436, 19.761], [5.661, 0.742, 19.769], [1.641, 4.595, 19.761], [1.639, 8.4, 19.756], [1.643, 0.786, 19.766], [7.674, 2.679, 19.756], [7.669, 6.52, 19.757], [7.639, 10.253, 19.771], [3.644, 2.673, 19.772], [3.636, 6.518, 19.76], [3.674, 10.252, 19.754], [1.64, 6.485, 21.684], [1.631, 10.3, 21.776], [1.654, 2.692, 21.677], [5.634, 6.548, 21.662], [5.632, 10.252, 21.748], [5.667, 2.628, 21.657], [3.705, 4.593, 21.666], [3.605, 8.393, 21.734], [3.622, 0.782, 21.729], [7.668, 4.603, 21.654], [7.661, 8.391, 21.72], [7.678, 0.789, 21.727]]}, "structure_relaxed_in_r2scan": {"lattice_angstrom": [[8.029, 0.0, 0.0], [0.0, 11.333, 0.0], [3.148, 5.651, 39.489]], "species": ["V", "Pt", "Pt", "Pt", "Pt", "Pt", "Pt", "V", "V", "Pt", "Pt", "Pt", "Al", "V", "V", "Pt", "Pt", "Pt", "Pt", "Pt", "Pt", "Pt", "Pt", "Al", "Al", "As", "As", "As", "Al", "Al", "As", "As", "As", "As", "As", "Ga", "Ga", "Ga", "Ga", "Al", "Al", "Al", "Al", "As", "As", "As", "As", "Ga", "As", "Ga", "As", "Ga", "As", "Ga", "As", "Al", "Al", "Al", "Al", "As", "As", "As", "As", "Ga", "As", "Ga", "As", "Ga", "As", "Ga", "As", "Al", "Al", "Al", "Al", "As", "As", "As", "As", "Ga", "As", "Ga", "As", "Ga", "As", "Ga", "As", "Al", "Al", "Al", "Al", "As", "As", "As", "As", "Ga", "As", "Ga", "As", "Ga", "As", "Ga", "As", "As", "As", "As", "As", "Al", "Al", "Al", "Al", "Ga", "Ga", "Ga", "Ga", "As", "As", "As", "As", "As", "Al", "As", "As", "As", "Al", "Al", "Al", "Pt", "Pt", "Pt", "Pt", "Pt", "Pt", "Pt", "Pt", "V", "Al", "V", "Pt", "Pt", "Pt", "V", "V", "Pt", "Pt", "Pt", "Pt", "Pt", "Pt", "V", "V", "V", "V", "Pt", "Pt", "Pt", "Pt", "Pt", "Pt", "Pt", "Pt", "Pt", "V", "V", "V", "Pt", "Pt", "Pt", "Pt", "Pt", "Pt", "Pt", "Pt", "Pt", "V", "V", "V", "Pt", "Pt", "Pt", "Pt", "Pt", "Pt", "Pt", "Pt", "Pt"], "cartesian_positions_angstrom": [[2.596, 10.251, -16.114], [6.617, 10.238, -15.994], [6.49, 2.807, -15.918], [6.519, 6.525, -15.868], [4.511, 8.461, -15.861], [4.43, 0.785, -15.875], [4.386, 4.591, -15.793], [2.527, 6.555, -15.836], [2.476, 2.707, -15.846], [0.595, 0.816, -15.768], [0.532, 4.614, -15.758], [0.629, 8.415, -15.795], [6.337, 0.852, -14.258], [0.409, 10.23, -14.111], [6.457, 4.69, -14.086], [4.533, 6.547, -13.919], [2.595, 8.605, -13.942], [2.526, 0.296, -13.881], [4.484, 2.617, -13.8], [0.355, 6.552, -13.767], [0.137, 2.572, -13.701], [2.396, 4.517, -13.736], [5.65, 9.8, -13.552], [6.382, 7.583, -12.695], [2.302, 2.266, -12.496], [4.447, 4.714, -12.307], [3.588, 10.167, -12.276], [0.296, 4.629, -12.23], [6.266, 2.607, -12.14], [1.222, 8.087, -12.061], [7.55, 9.942, -11.881], [6.094, 7.085, -10.151], [1.979, 1.51, -10.12], [5.932, 1.457, -10.02], [2.01, 7.047, -9.991], [3.889, 11.308, -10.052], [4.097, 5.697, -10.006], [7.969, 11.442, -9.979], [0.018, 5.623, -9.879], [6.059, 8.475, -8.097], [2.011, 2.81, -8.048], [2.015, 8.512, -8.028], [5.972, 2.836, -8.01], [4.04, 9.896, -8.046], [3.988, 4.252, -8.029], [0.012, 9.934, -8.032], [8.015, 4.167, -7.963], [8.029, 0.0, -6.022], [6.022, 7.089, -6.022], [8.029, 5.667, -6.022], [6.022, 1.422, -6.022], [4.015, 0.0, -6.022], [2.007, 7.089, -6.022], [4.015, 5.667, -6.022], [2.007, 1.422, -6.022], [6.022, 8.5, -4.015], [6.022, 2.833, -4.015], [2.007, 8.5, -4.015], [2.007, 2.833, -4.015], [8.029, 9.911, -4.015], [8.029, 4.245, -4.015], [4.015, 9.911, -4.015], [4.015, 4.245, -4.015], [8.029, 0.0, -2.007], [6.022, 7.089, -2.007], [8.029, 5.667, -2.007], [6.022, 1.422, -2.007], [4.015, 0.0, -2.007], [2.007, 7.089, -2.007], [4.015, 5.667, -2.007], [2.007, 1.422, -2.007], [6.022, 8.5, 0.0], [6.022, 2.833, 0.0], [2.007, 8.5, 0.0], [2.007, 2.833, 0.0], [8.029, 9.911, 0.0], [8.029, 4.245, 0.0], [4.015, 9.911, 0.0], [4.015, 4.245, 0.0], [8.029, 0.0, 2.007], [6.022, 7.089, 2.007], [8.029, 5.667, 2.007], [6.022, 1.422, 2.007], [4.015, 0.0, 2.007], [2.007, 7.089, 2.007], [4.015, 5.667, 2.007], [2.007, 1.422, 2.007], [6.022, 8.5, 4.015], [6.022, 2.833, 4.015], [2.007, 8.5, 4.015], [2.007, 2.833, 4.015], [8.029, 9.911, 4.015], [8.029, 4.245, 4.015], [4.015, 9.911, 4.015], [4.015, 4.245, 4.015], [8.029, 0.0, 6.022], [6.022, 7.089, 6.022], [8.029, 5.667, 6.022], [6.022, 1.422, 6.022], [4.015, 0.0, 6.022], [2.007, 7.089, 6.022], [4.015, 5.667, 6.022], [2.007, 1.422, 6.022], [8.04, 9.884, 7.978], [4.032, 9.886, 7.981], [3.994, 4.234, 8.032], [8.014, 4.236, 8.07], [2.034, 8.548, 7.95], [6.051, 8.485, 8.047], [5.989, 2.822, 8.079], [1.978, 2.807, 8.092], [7.968, 11.336, 9.912], [3.816, 11.316, 9.931], [4.182, 5.717, 9.974], [0.183, 5.747, 10.002], [2.158, 7.187, 9.927], [5.892, 1.294, 10.027], [6.159, 7.174, 10.111], [1.881, 1.484, 10.171], [4.806, 4.479, 12.07], [1.785, 7.894, 12.22], [7.923, 10.368, 12.261], [3.579, 10.308, 12.264], [1.07, 4.966, 12.299], [5.789, 1.207, 12.472], [5.836, 7.874, 12.502], [1.75, 2.043, 12.757], [2.97, 4.01, 13.582], [5.739, 10.194, 13.603], [7.923, 8.334, 13.762], [3.642, 8.243, 13.791], [7.85, 0.973, 13.816], [3.669, 0.895, 13.832], [5.412, 5.932, 13.9], [5.608, 3.057, 13.982], [1.707, 10.339, 14.068], [7.597, 4.527, 14.184], [1.692, 6.343, 14.219], [7.607, 6.5, 15.743], [3.793, 10.256, 15.759], [7.604, 10.28, 15.756], [5.664, 0.908, 15.842], [5.668, 8.323, 15.858], [7.607, 2.722, 15.896], [1.68, 8.463, 15.862], [3.646, 6.464, 15.889], [1.668, 0.811, 15.886], [1.61, 4.546, 15.95], [3.687, 2.723, 15.935], [5.571, 4.615, 16.154], [1.632, 2.675, 17.823], [1.631, 6.486, 17.824], [1.65, 10.307, 17.768], [5.656, 2.644, 17.856], [5.672, 6.57, 17.834], [5.672, 10.242, 17.736], [3.647, 0.775, 17.804], [3.646, 4.613, 17.852], [3.63, 8.403, 17.802], [7.687, 0.779, 17.802], [7.634, 4.629, 17.816], [7.709, 8.395, 17.772], [5.66, 4.617, 19.728], [5.657, 8.437, 19.747], [5.658, 0.767, 19.748], [1.641, 4.602, 19.75], [1.639, 8.409, 19.752], [1.642, 0.796, 19.75], [7.656, 2.695, 19.742], [7.66, 6.517, 19.741], [7.63, 10.262, 19.76], [3.663, 2.684, 19.754], [3.638, 6.521, 19.75], [3.69, 10.265, 19.746], [1.641, 6.47, 21.67], [1.62, 10.313, 21.731], [1.646, 2.709, 21.654], [5.627, 6.537, 21.657], [5.627, 10.262, 21.741], [5.665, 2.641, 21.658], [3.707, 4.6, 21.659], [3.611, 8.39, 21.716], [3.598, 0.803, 21.721], [7.664, 4.607, 21.652], [7.648, 8.392, 21.693], [7.672, 0.797, 21.711]]}}, {"contact_face": "(001)", "contact_strains_percent": [3.7, -2.1], "area_angstrom2": 91.0, "formula": "Al29As51Ga24Pt67V18", "electron_barrier_eV": 0.6, "hole_barrier_eV": 1.14, "interface_energy_J_per_m2": 0.41, "rough_electron_barriers_at_the_semiconductors_upper_and_lower_faces_from_the_field_in_its_middle_eV": [0.43, 0.78], "k_mesh": [6, 2, 1], "largest_force_eV_per_angstrom": 0.101, "relaxation_settled": true, "thickest_mixed_layer_angstrom": 1.8, "contact_atoms": 85, "contact_atoms_over_3.6_angstrom_from_the_semiconductors": 53, "structure_from_the_learned_potential": {"lattice_angstrom": [[0.0, 5.667, 0.0], [-16.059, 0.0, 0.0], [5.785, 2.614, 39.861]], "species": ["V", "V", "V", "V", "Pt", "Pt", "Pt", "V", "V", "Pt", "Pt", "Pt", "Pt", "Pt", "Pt", "Pt", "Pt", "Pt", "Pt", "Pt", "Pt", "Pt", "Pt", "Pt", "As", "As", "Al", "Al", "Al", "Al", "Al", "As", "Pt", "As", "As", "As", "Ga", "As", "Ga", "Ga", "Ga", "Al", "Al", "Al", "Al", "As", "As", "As", "As", "Ga", "As", "Ga", "As", "Ga", "As", "Ga", "As", "Al", "Al", "Al", "Al", "As", "As", "As", "As", "Ga", "As", "Ga", "As", "Ga", "As", "Ga", "As", "Al", "Al", "Al", "Al", "As", "As", "As", "As", "Ga", "As", "Ga", "As", "Ga", "As", "Ga", "As", "Al", "Al", "Al", "Al", "As", "As", "As", "As", "Ga", "As", "Ga", "As", "Ga", "As", "Ga", "As", "As", "As", "Al", "As", "As", "Al", "Al", "Al", "Ga", "Ga", "As", "Ga", "Ga", "As", "As", "As", "As", "As", "Al", "Al", "Al", "As", "As", "Al", "Pt", "Pt", "Pt", "Pt", "Pt", "Pt", "Pt", "Pt", "Pt", "Pt", "Pt", "Pt", "Pt", "Pt", "Pt", "V", "Pt", "V", "V", "V", "V", "V", "Pt", "Pt", "Pt", "Pt", "Pt", "Pt", "Pt", "Pt", "Pt", "Pt", "Pt", "Pt", "Pt", "Pt", "V", "V", "V", "V", "V", "V", "Pt", "Pt", "Pt", "Pt", "Pt", "Pt", "Pt", "Pt", "Pt", "Pt", "Pt", "Pt", "Pt", "Pt", "Pt", "Pt", "Pt", "Pt"], "cartesian_positions_angstrom": [[-15.81, 4.979, -16.232], [-2.414, 2.08, -16.19], [-10.48, 4.917, -16.119], [-5.12, 4.933, -16.134], [-7.758, 4.905, -16.044], [-15.835, 2.089, -16.109], [-2.41, 5.0, -16.097], [-13.166, 2.087, -16.134], [-7.811, 2.027, -16.08], [-13.128, 5.044, -16.051], [-5.2, 2.042, -16.015], [-10.521, 1.934, -16.024], [-3.748, 3.516, -14.284], [-9.135, 3.416, -14.176], [-14.487, 0.723, -14.142], [-9.17, 0.625, -14.114], [-14.486, 3.532, -14.186], [-11.819, 3.45, -14.311], [-1.09, 3.524, -14.182], [-1.1, 0.712, -14.144], [-3.759, 0.714, -14.07], [-6.465, 0.636, -13.979], [-6.449, 3.49, -13.965], [-11.852, 0.576, -13.628], [-15.876, 4.948, -12.569], [-7.974, 4.866, -12.522], [-2.254, 2.141, -12.514], [-10.38, 2.18, -12.434], [-13.404, 2.206, -12.397], [-4.782, 4.854, -12.466], [-5.185, 2.099, -12.384], [-11.91, 4.361, -11.935], [-3.628, 3.36, -10.886], [-14.007, 1.494, -10.087], [-6.014, 1.412, -10.093], [-10.022, 1.458, -10.08], [-15.975, 5.683, -10.153], [-2.067, 1.395, -10.055], [-8.044, 5.68, -10.039], [-12.027, 5.718, -9.88], [-4.05, 5.621, -9.882], [-1.98, 2.823, -8.038], [-6.03, 2.792, -8.042], [-10.017, 2.825, -8.039], [-14.067, 2.845, -8.036], [-0.004, 4.278, -8.103], [-8.019, 4.226, -8.062], [-12.037, 4.206, -7.985], [-4.019, 4.165, -7.943], [-12.044, 0.0, -6.022], [-14.051, 1.422, -6.022], [-8.029, 0.0, -6.022], [-10.037, 1.422, -6.022], [-4.015, 0.0, -6.022], [-6.022, 1.422, -6.022], [0.0, 0.0, -6.022], [-2.007, 1.422, -6.022], [-14.051, 2.833, -4.015], [-10.037, 2.833, -4.015], [-6.022, 2.833, -4.015], [-2.007, 2.833, -4.015], [-12.044, 4.245, -4.015], [-8.029, 4.245, -4.015], [-4.015, 4.245, -4.015], [0.0, 4.245, -4.015], [-12.044, 0.0, -2.007], [-14.051, 1.422, -2.007], [-8.029, 0.0, -2.007], [-10.037, 1.422, -2.007], [-4.015, 0.0, -2.007], [-6.022, 1.422, -2.007], [0.0, 0.0, -2.007], [-2.007, 1.422, -2.007], [-14.051, 2.833, 0.0], [-10.037, 2.833, 0.0], [-6.022, 2.833, 0.0], [-2.007, 2.833, 0.0], [-12.044, 4.245, 0.0], [-8.029, 4.245, 0.0], [-4.015, 4.245, 0.0], [0.0, 4.245, 0.0], [-12.044, 0.0, 2.007], [-14.051, 1.422, 2.007], [-8.029, 0.0, 2.007], [-10.037, 1.422, 2.007], [-4.015, 0.0, 2.007], [-6.022, 1.422, 2.007], [0.0, 0.0, 2.007], [-2.007, 1.422, 2.007], [-14.051, 2.833, 4.015], [-10.037, 2.833, 4.015], [-6.022, 2.833, 4.015], [-2.007, 2.833, 4.015], [-12.044, 4.245, 4.015], [-8.029, 4.245, 4.015], [-4.015, 4.245, 4.015], [0.0, 4.245, 4.015], [-12.044, 0.0, 6.022], [-14.051, 1.422, 6.022], [-8.029, 0.0, 6.022], [-10.037, 1.422, 6.022], [-4.015, 0.0, 6.022], [-6.022, 1.422, 6.022], [0.0, 0.0, 6.022], [-2.007, 1.422, 6.022], [-8.004, 4.195, 7.932], [-12.076, 4.198, 7.935], [-10.041, 2.9, 7.929], [-4.025, 4.232, 8.108], [0.004, 4.234, 8.11], [-14.071, 2.811, 8.042], [-6.009, 2.808, 8.042], [-2.01, 2.799, 8.099], [-8.06, 5.721, 9.76], [-12.012, 5.728, 9.76], [-10.034, 1.512, 9.901], [-4.126, 5.647, 10.137], [-15.952, 5.65, 10.138], [-2.009, 1.321, 10.146], [-6.128, 1.478, 10.138], [-13.948, 1.482, 10.137], [-11.27, 4.618, 11.848], [-8.816, 4.621, 11.85], [-10.042, 1.885, 12.331], [-7.006, 1.874, 12.446], [-13.075, 1.876, 12.446], [-4.577, 4.726, 12.513], [-15.502, 4.727, 12.514], [-2.01, 1.893, 12.514], [-11.441, 0.434, 13.786], [-8.643, 0.433, 13.789], [-8.642, 3.252, 13.88], [-11.441, 3.256, 13.885], [-3.331, 3.296, 14.054], [-0.695, 3.297, 14.056], [-0.698, 0.47, 14.1], [-3.328, 0.471, 14.1], [-14.115, 3.304, 14.1], [-5.97, 3.303, 14.101], [-14.118, 0.429, 14.106], [-5.967, 0.426, 14.106], [-10.043, 4.728, 15.807], [-7.408, 1.851, 15.89], [-12.678, 1.851, 15.891], [-10.042, 1.894, 15.934], [-2.014, 1.906, 15.995], [-4.678, 1.88, 16.036], [-15.406, 1.881, 16.036], [-2.011, 4.702, 16.064], [-7.354, 4.701, 16.023], [-12.724, 4.702, 16.022], [-15.427, 4.692, 16.059], [-4.658, 4.689, 16.059], [-0.677, 3.28, 17.989], [-14.045, 0.477, 17.915], [-6.041, 3.267, 17.935], [-3.348, 0.465, 17.963], [-11.371, 3.299, 17.86], [-8.711, 0.446, 17.852], [-0.679, 0.466, 17.967], [-14.042, 3.271, 17.931], [-6.038, 0.473, 17.917], [-3.35, 3.279, 17.991], [-11.371, 0.449, 17.856], [-8.712, 3.296, 17.858], [-4.694, 4.709, 19.899], [-2.013, 1.844, 19.916], [-10.036, 4.727, 19.829], [-7.375, 1.862, 19.845], [-15.388, 4.713, 19.893], [-12.709, 1.871, 19.845], [-2.021, 4.719, 19.916], [-15.383, 1.856, 19.901], [-7.376, 4.725, 19.848], [-4.693, 1.846, 19.904], [-12.719, 4.727, 19.847], [-10.039, 1.864, 19.818], [-3.353, 3.276, 21.853], [-0.67, 0.44, 21.858], [-8.706, 3.288, 21.77], [-6.033, 0.447, 21.856], [-14.061, 3.306, 21.824], [-11.375, 0.47, 21.792], [-3.361, 0.437, 21.888], [-0.675, 3.276, 21.836], [-8.698, 0.464, 21.814], [-6.035, 3.286, 21.794], [-14.055, 0.452, 21.861], [-11.376, 3.3, 21.76]]}, "structure_relaxed_in_r2scan": {"lattice_angstrom": [[0.0, 5.667, 0.0], [-16.059, 0.0, 0.0], [5.799, 2.61, 39.769]], "species": ["V", "V", "V", "V", "Pt", "Pt", "Pt", "V", "V", "Pt", "Pt", "Pt", "Pt", "Pt", "Pt", "Pt", "Pt", "Pt", "Pt", "Pt", "Pt", "Pt", "Pt", "Pt", "As", "As", "Al", "Al", "Al", "Al", "Al", "As", "Pt", "As", "As", "As", "Ga", "As", "Ga", "Ga", "Ga", "Al", "Al", "Al", "Al", "As", "As", "As", "As", "Ga", "As", "Ga", "As", "Ga", "As", "Ga", "As", "Al", "Al", "Al", "Al", "As", "As", "As", "As", "Ga", "As", "Ga", "As", "Ga", "As", "Ga", "As", "Al", "Al", "Al", "Al", "As", "As", "As", "As", "Ga", "As", "Ga", "As", "Ga", "As", "Ga", "As", "Al", "Al", "Al", "Al", "As", "As", "As", "As", "Ga", "As", "Ga", "As", "Ga", "As", "Ga", "As", "As", "As", "Al", "As", "As", "Al", "Al", "Al", "Ga", "Ga", "As", "Ga", "Ga", "As", "As", "As", "As", "As", "Al", "Al", "Al", "As", "As", "Al", "Pt", "Pt", "Pt", "Pt", "Pt", "Pt", "Pt", "Pt", "Pt", "Pt", "Pt", "Pt", "Pt", "Pt", "Pt", "V", "Pt", "V", "V", "V", "V", "V", "Pt", "Pt", "Pt", "Pt", "Pt", "Pt", "Pt", "Pt", "Pt", "Pt", "Pt", "Pt", "Pt", "Pt", "V", "V", "V", "V", "V", "V", "Pt", "Pt", "Pt", "Pt", "Pt", "Pt", "Pt", "Pt", "Pt", "Pt", "Pt", "Pt", "Pt", "Pt", "Pt", "Pt", "Pt", "Pt"], "cartesian_positions_angstrom": [[-15.824, 4.992, -16.227], [-2.417, 2.074, -16.193], [-10.487, 4.912, -16.104], [-5.136, 4.959, -16.135], [-7.755, 4.907, -16.037], [-15.85, 2.098, -16.079], [-2.396, 5.045, -16.068], [-13.166, 2.084, -16.127], [-7.839, 2.031, -16.084], [-13.116, 5.104, -16.031], [-5.238, 2.014, -16.011], [-10.533, 1.873, -16.011], [-3.765, 3.52, -14.362], [-9.148, 3.418, -14.197], [-14.495, 0.773, -14.152], [-9.192, 0.621, -14.104], [-14.486, 3.573, -14.211], [-11.824, 3.429, -14.314], [-1.103, 3.536, -14.166], [-1.107, 0.754, -14.12], [-3.763, 0.725, -14.039], [-6.471, 0.622, -13.981], [-6.45, 3.491, -13.975], [-11.873, 0.588, -13.624], [-15.874, 4.972, -12.605], [-7.975, 4.868, -12.542], [-2.312, 2.198, -12.524], [-10.421, 2.206, -12.43], [-13.422, 2.232, -12.387], [-4.717, 4.809, -12.491], [-5.204, 2.087, -12.407], [-11.97, 4.312, -11.889], [-3.66, 3.336, -10.817], [-13.999, 1.491, -10.076], [-5.991, 1.394, -10.091], [-10.0, 1.463, -10.087], [-15.96, 5.683, -10.172], [-2.065, 1.386, -10.032], [-8.042, 5.666, -10.08], [-12.008, 5.723, -9.9], [-4.042, 5.606, -9.87], [-1.968, 2.818, -8.04], [-6.029, 2.791, -8.054], [-10.01, 2.83, -8.055], [-14.055, 2.852, -8.049], [0.002, 4.286, -8.095], [-8.01, 4.239, -8.065], [-12.027, 4.224, -7.983], [-4.013, 4.154, -7.917], [-12.044, 0.0, -6.022], [-14.051, 1.422, -6.022], [-8.029, 0.0, -6.022], [-10.037, 1.422, -6.022], [-4.015, 0.0, -6.022], [-6.022, 1.422, -6.022], [0.0, 0.0, -6.022], [-2.007, 1.422, -6.022], [-14.051, 2.833, -4.015], [-10.037, 2.833, -4.015], [-6.022, 2.833, -4.015], [-2.007, 2.833, -4.015], [-12.044, 4.245, -4.015], [-8.029, 4.245, -4.015], [-4.015, 4.245, -4.015], [0.0, 4.245, -4.015], [-12.044, 0.0, -2.007], [-14.051, 1.422, -2.007], [-8.029, 0.0, -2.007], [-10.037, 1.422, -2.007], [-4.015, 0.0, -2.007], [-6.022, 1.422, -2.007], [0.0, 0.0, -2.007], [-2.007, 1.422, -2.007], [-14.051, 2.833, 0.0], [-10.037, 2.833, 0.0], [-6.022, 2.833, 0.0], [-2.007, 2.833, 0.0], [-12.044, 4.245, 0.0], [-8.029, 4.245, 0.0], [-4.015, 4.245, 0.0], [0.0, 4.245, 0.0], [-12.044, 0.0, 2.007], [-14.051, 1.422, 2.007], [-8.029, 0.0, 2.007], [-10.037, 1.422, 2.007], [-4.015, 0.0, 2.007], [-6.022, 1.422, 2.007], [0.0, 0.0, 2.007], [-2.007, 1.422, 2.007], [-14.051, 2.833, 4.015], [-10.037, 2.833, 4.015], [-6.022, 2.833, 4.015], [-2.007, 2.833, 4.015], [-12.044, 4.245, 4.015], [-8.029, 4.245, 4.015], [-4.015, 4.245, 4.015], [0.0, 4.245, 4.015], [-12.044, 0.0, 6.022], [-14.051, 1.422, 6.022], [-8.029, 0.0, 6.022], [-10.037, 1.422, 6.022], [-4.015, 0.0, 6.022], [-6.022, 1.422, 6.022], [0.0, 0.0, 6.022], [-2.007, 1.422, 6.022], [-8.002, 4.207, 7.932], [-12.074, 4.208, 7.933], [-10.038, 2.907, 7.945], [-4.022, 4.242, 8.107], [0.004, 4.242, 8.107], [-14.07, 2.811, 8.061], [-6.007, 2.81, 8.062], [-2.009, 2.796, 8.131], [-8.071, 5.74, 9.767], [-12.008, 5.742, 9.768], [-10.039, 1.515, 9.896], [-4.133, 5.64, 10.169], [-15.944, 5.641, 10.168], [-2.01, 1.316, 10.164], [-6.131, 1.483, 10.145], [-13.948, 1.485, 10.145], [-11.26, 4.576, 11.829], [-8.826, 4.576, 11.829], [-10.041, 1.906, 12.332], [-7.028, 1.88, 12.469], [-13.056, 1.882, 12.469], [-4.586, 4.737, 12.544], [-15.494, 4.739, 12.546], [-2.011, 1.89, 12.554], [-11.43, 0.42, 13.75], [-8.654, 0.419, 13.75], [-8.659, 3.247, 13.908], [-11.422, 3.246, 13.91], [-3.333, 3.304, 14.067], [-0.689, 3.305, 14.068], [-0.693, 0.474, 14.122], [-3.332, 0.474, 14.121], [-14.101, 3.304, 14.12], [-5.981, 3.302, 14.117], [-14.102, 0.43, 14.119], [-5.981, 0.427, 14.116], [-10.046, 4.753, 15.864], [-7.419, 1.826, 15.894], [-12.664, 1.828, 15.896], [-10.039, 1.902, 15.987], [-2.012, 1.928, 15.987], [-4.685, 1.876, 16.022], [-15.4, 1.875, 16.026], [-2.012, 4.704, 16.064], [-7.349, 4.693, 16.041], [-12.731, 4.699, 16.041], [-15.424, 4.686, 16.058], [-4.661, 4.683, 16.056], [-0.678, 3.283, 17.962], [-14.047, 0.475, 17.885], [-6.044, 3.269, 17.9], [-3.347, 0.468, 17.916], [-11.371, 3.297, 17.847], [-8.711, 0.446, 17.842], [-0.678, 0.471, 17.925], [-14.039, 3.271, 17.895], [-6.037, 0.472, 17.884], [-3.35, 3.281, 17.96], [-11.373, 0.448, 17.853], [-8.712, 3.296, 17.837], [-4.695, 4.717, 19.863], [-2.017, 1.843, 19.873], [-10.035, 4.736, 19.803], [-7.377, 1.86, 19.827], [-15.384, 4.711, 19.857], [-12.715, 1.875, 19.827], [-2.025, 4.733, 19.87], [-15.379, 1.853, 19.859], [-7.372, 4.74, 19.818], [-4.686, 1.828, 19.86], [-12.726, 4.733, 19.818], [-10.032, 1.858, 19.796], [-3.347, 3.262, 21.795], [-0.67, 0.432, 21.806], [-8.703, 3.308, 21.729], [-6.026, 0.452, 21.833], [-14.069, 3.309, 21.776], [-11.379, 0.473, 21.76], [-3.361, 0.424, 21.856], [-0.685, 3.278, 21.775], [-8.692, 0.477, 21.792], [-6.028, 3.288, 21.714], [-14.06, 0.461, 21.835], [-11.372, 3.311, 21.711]]}}, {"contact_face": "(110)", "contact_strains_percent": [3.7, 2.5], "area_angstrom2": 45.5, "formula": "Al14As26Ga12Pt36V10", "electron_barrier_eV": 0.81, "hole_barrier_eV": 0.93, "interface_energy_J_per_m2": 0.43, "k_mesh": [6, 4, 1], "largest_force_eV_per_angstrom": 0.053, "relaxation_settled": true, "thickest_mixed_layer_angstrom": 0.0, "contact_atoms": 46, "contact_atoms_over_3.6_angstrom_from_the_semiconductors": 30, "structure_from_the_learned_potential": {"lattice_angstrom": [[0.0, 5.667, 0.0], [-8.029, 0.0, 0.0], [-0.004, -2.832, 41.177]], "species": ["Pt", "Pt", "Pt", "Pt", "V", "Pt", "V", "Pt", "Pt", "Pt", "Pt", "Pt", "Al", "Pt", "Al", "As", "As", "As", "As", "Ga", "Ga", "Al", "Al", "As", "As", "Ga", "As", "Ga", "As", "Al", "Al", "As", "As", "Ga", "As", "Ga", "As", "Al", "Al", "As", "As", "Ga", "As", "Ga", "As", "Al", "Al", "As", "As", "Ga", "As", "Ga", "As", "As", "As", "Al", "Al", "Ga", "Ga", "As", "As", "As", "As", "Al", "Al", "Pt", "Pt", "Pt", "Pt", "Pt", "Pt", "V", "Pt", "V", "Pt", "Pt", "Pt", "Pt", "V", "V", "Pt", "Pt", "Pt", "Pt", "Pt", "Pt", "V", "V", "Pt", "Pt", "Pt", "Pt", "Pt", "Pt", "V", "V", "Pt", "Pt"], "cartesian_positions_angstrom": [[-3.983, 5.928, -16.552], [-0.028, 5.928, -16.551], [-3.992, 3.107, -16.534], [-0.02, 3.108, -16.534], [-6.017, 1.668, -15.342], [-6.02, 4.52, -15.264], [-2.001, 4.537, -15.263], [-2.005, 1.687, -15.264], [-4.109, 0.334, -13.817], [-7.926, 0.332, -13.816], [-7.947, 3.023, -13.778], [-4.091, 3.023, -13.776], [-2.0, 1.739, -12.723], [-2.003, 4.527, -12.736], [-6.016, 1.73, -12.632], [-4.592, 4.534, -11.973], [-7.44, 4.53, -11.972], [-2.003, 1.426, -10.181], [-6.017, 1.479, -10.104], [-4.013, 5.714, -9.854], [-8.023, 5.715, -9.856], [-2.005, 2.792, -8.085], [-6.021, 2.835, -8.048], [-0.009, 4.203, -7.981], [-4.002, 4.202, -7.98], [-4.015, 0.0, -6.022], [-6.022, 1.422, -6.022], [0.0, 0.0, -6.022], [-2.007, 1.422, -6.022], [-6.022, 2.833, -4.015], [-2.007, 2.833, -4.015], [-4.015, 4.245, -4.015], [0.0, 4.245, -4.015], [-4.015, 0.0, -2.007], [-6.022, 1.422, -2.007], [0.0, 0.0, -2.007], [-2.007, 1.422, -2.007], [-6.022, 2.833, 0.0], [-2.007, 2.833, 0.0], [-4.015, 4.245, 0.0], [0.0, 4.245, 0.0], [-4.015, 0.0, 2.007], [-6.022, 1.422, 2.007], [0.0, 0.0, 2.007], [-2.007, 1.422, 2.007], [-6.022, 2.833, 4.015], [-2.007, 2.833, 4.015], [-4.015, 4.245, 4.015], [0.0, 4.245, 4.015], [-4.015, 0.0, 6.022], [-6.022, 1.422, 6.022], [0.0, 0.0, 6.022], [-2.007, 1.422, 6.022], [-8.02, 4.204, 7.983], [-4.03, 4.205, 7.984], [-2.011, 2.837, 8.046], [-6.025, 2.792, 8.084], [-4.013, 5.719, 9.856], [-8.033, 5.717, 9.856], [-2.007, 1.482, 10.103], [-6.023, 1.428, 10.182], [-0.588, 4.545, 11.978], [-3.43, 4.542, 11.977], [-2.007, 1.746, 12.632], [-6.021, 1.753, 12.726], [-6.024, 4.539, 12.75], [-0.083, 3.032, 13.777], [-3.939, 3.033, 13.779], [-3.913, 0.344, 13.819], [-0.106, 0.344, 13.822], [-6.026, 1.696, 15.263], [-6.02, 4.551, 15.268], [-2.012, 4.527, 15.267], [-2.007, 1.684, 15.342], [-4.04, 3.116, 16.538], [-8.013, 3.117, 16.538], [-4.049, 5.936, 16.557], [-8.004, 5.937, 16.557], [-6.023, 1.688, 17.923], [-2.008, 4.525, 17.844], [-2.013, 1.692, 17.904], [-6.028, 4.519, 17.931], [-4.011, 5.938, 19.255], [-8.04, 3.103, 19.245], [-4.013, 3.104, 19.246], [-8.042, 5.938, 19.256], [-6.022, 4.518, 20.583], [-2.008, 1.685, 20.595], [-2.013, 4.521, 20.593], [-6.027, 1.688, 20.586], [-4.023, 3.101, 21.927], [-8.023, 5.934, 21.937], [-4.029, 5.934, 21.938], [-8.028, 3.102, 21.928], [-6.022, 1.684, 23.333], [-2.007, 4.514, 23.255], [-2.012, 1.678, 23.25], [-6.027, 4.516, 23.277]]}, "structure_relaxed_in_r2scan": {"lattice_angstrom": [[0.0, 5.667, 0.0], [-8.029, 0.0, 0.0], [-0.003, -2.832, 41.148]], "species": ["Pt", "Pt", "Pt", "Pt", "V", "Pt", "V", "Pt", "Pt", "Pt", "Pt", "Pt", "Al", "Pt", "Al", "As", "As", "As", "As", "Ga", "Ga", "Al", "Al", "As", "As", "Ga", "As", "Ga", "As", "Al", "Al", "As", "As", "Ga", "As", "Ga", "As", "Al", "Al", "As", "As", "Ga", "As", "Ga", "As", "Al", "Al", "As", "As", "Ga", "As", "Ga", "As", "As", "As", "Al", "Al", "Ga", "Ga", "As", "As", "As", "As", "Al", "Al", "Pt", "Pt", "Pt", "Pt", "Pt", "Pt", "V", "Pt", "V", "Pt", "Pt", "Pt", "Pt", "V", "V", "Pt", "Pt", "Pt", "Pt", "Pt", "Pt", "V", "V", "Pt", "Pt", "Pt", "Pt", "Pt", "Pt", "V", "V", "Pt", "Pt"], "cartesian_positions_angstrom": [[-3.999, 5.936, -16.541], [-0.015, 5.936, -16.541], [-4.004, 3.105, -16.523], [-0.01, 3.105, -16.523], [-6.02, 1.7, -15.335], [-6.022, 4.526, -15.276], [-2.005, 4.549, -15.281], [-2.007, 1.673, -15.264], [-4.098, 0.338, -13.806], [-7.944, 0.337, -13.806], [-7.973, 3.039, -13.779], [-4.07, 3.04, -13.779], [-2.006, 1.765, -12.714], [-2.006, 4.558, -12.759], [-6.021, 1.726, -12.672], [-4.612, 4.536, -11.978], [-7.428, 4.535, -11.978], [-2.007, 1.413, -10.164], [-6.021, 1.496, -10.117], [-4.031, 5.721, -9.865], [-8.012, 5.72, -9.866], [-2.007, 2.79, -8.089], [-6.022, 2.839, -8.055], [-0.01, 4.21, -7.979], [-4.004, 4.209, -7.979], [-4.015, 0.0, -6.022], [-6.022, 1.422, -6.022], [0.0, 0.0, -6.022], [-2.007, 1.422, -6.022], [-6.022, 2.833, -4.015], [-2.007, 2.833, -4.015], [-4.015, 4.245, -4.015], [0.0, 4.245, -4.015], [-4.015, 0.0, -2.007], [-6.022, 1.422, -2.007], [0.0, 0.0, -2.007], [-2.007, 1.422, -2.007], [-6.022, 2.833, 0.0], [-2.007, 2.833, 0.0], [-4.015, 4.245, 0.0], [0.0, 4.245, 0.0], [-4.015, 0.0, 2.007], [-6.022, 1.422, 2.007], [0.0, 0.0, 2.007], [-2.007, 1.422, 2.007], [-6.022, 2.833, 4.015], [-2.007, 2.833, 4.015], [-4.015, 4.245, 4.015], [0.0, 4.245, 4.015], [-4.015, 0.0, 6.022], [-6.022, 1.422, 6.022], [0.0, 0.0, 6.022], [-2.007, 1.422, 6.022], [-8.02, 4.213, 7.983], [-4.026, 4.213, 7.983], [-2.008, 2.842, 8.056], [-6.023, 2.791, 8.092], [-3.997, 5.724, 9.872], [-8.048, 5.724, 9.872], [-2.008, 1.503, 10.122], [-6.023, 1.416, 10.17], [-0.603, 4.543, 11.987], [-3.415, 4.543, 11.987], [-2.008, 1.734, 12.68], [-6.023, 1.772, 12.722], [-6.023, 4.566, 12.769], [-0.056, 3.046, 13.787], [-3.96, 3.046, 13.787], [-3.931, 0.344, 13.815], [-0.086, 0.344, 13.816], [-6.024, 1.679, 15.273], [-6.021, 4.557, 15.292], [-2.009, 4.532, 15.286], [-2.007, 1.71, 15.346], [-4.028, 3.112, 16.533], [-8.02, 3.112, 16.533], [-4.032, 5.943, 16.551], [-8.016, 5.943, 16.552], [-6.023, 1.696, 17.9], [-2.008, 4.523, 17.842], [-2.01, 1.692, 17.902], [-6.025, 4.514, 17.922], [-4.011, 5.927, 19.246], [-8.037, 3.116, 19.234], [-4.012, 3.117, 19.233], [-8.038, 5.927, 19.246], [-6.022, 4.516, 20.572], [-2.008, 1.684, 20.587], [-2.01, 4.522, 20.602], [-6.025, 1.688, 20.559], [-4.02, 3.091, 21.913], [-8.024, 5.948, 21.926], [-4.025, 5.948, 21.926], [-8.029, 3.091, 21.913], [-6.023, 1.686, 23.316], [-2.008, 4.524, 23.258], [-2.01, 1.675, 23.238], [-6.025, 4.519, 23.257]]}}], "notes_on_the_results": {"notes": ["in 2 of its 4 cells the two crystals have mixed, so the interface isn't abrupt: the barrier there is that of the mixed layer found, and not of the contact's own crystal and face, and the interface energy includes the heat of that reaction, as far as this thin cell and short search let it go", "the search could add or remove atoms at the chemical potentials given, as if from a reservoir, and the interface energy includes what that gained; had the two crystals been their only source, with pure elements left over or the alloy's proportions shifted, the same cells would give 0.83 J/m², or less if those elements reacted in turn"]}, "run_times": ["structure search with the learned potential PET-MAD, 4 runs (98 to 190 atoms): 502 to 1,128 s each on 16 vCPUs (AMD EPYC).", "r²SCAN relaxation in our DFT code, 4 runs (98 to 190 atoms): 105 to 492 s each on 16 vCPUs (AMD EPYC).", "r²SCAN single point in our DFT code (190 atoms): 583 s on 60 vCPUs (Intel Xeon).", "r²SCAN single point in our DFT code, 2 runs (186 to 189 atoms): 197 to 217 s each on 60 vCPUs (AMD EPYC, Intel Xeon).", "r²SCAN single point in our DFT code (98 atoms): 160 s on 16 vCPUs (AMD EPYC)."]}